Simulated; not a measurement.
{"formula": "RuIn3", "space_group": "P4_2/mnm", "property": "surface energy and band edges", "of": {"face": "(1 0 0)", "termination": "half a plane of In, with RuIn2 at 1.09 Å beneath it as cut"}, "method": {"name": "r²SCAN on a slab, with HSE06 for the band edges that are marked so", "program": "dft", "known_error": "In our tests on ten faces, ionisation energies were on average 0.4 eV off in HSE06 and 0.8 in r²SCAN, and up to 1.1 and 1.7 too low (MgO), and seven faces' affinities 0.3 and 0.4 eV off on average, and up to 0.9 and 1.2; the surface energy is untested."}, "notes": ["The band edges given are the crystal's own.", "The surface stress is rough: in our test on one face of a metal, it went from 0.8 to 1.9 N/m with the mesh and the thickness.", "The cut leaves half of one plane on each side, and a face that ends in a whole plane can have very different values.", "The cut breaks 19.5 In–In (3.08 to 3.28 Å), 11.7 Ru–In (2.65 to 2.78 Å) and 2.0 Ru–Ru (3.10 Å) bonds per nm², for the two new faces together.", "The slab is bare and stoichiometric. A learned potential (PET-OMat) chose its cut and starting positions, from which r²SCAN relaxed it, with its middle held. A reconstruction may have been missed.", "The remaining notes are on the crystal's structure and ground state.", "In an intermetallic compound, boride, carbide or silicide of a transition metal, the gap in r²SCAN can be too wide as well as too narrow."], "caution": "Some of these results are doubtful; see the notes after them.", "structure": {"cell": {"a": 7.022, "c": 7.297}, "sites": [["Ru", "4f", 0.156, 0.156, 0], ["In", "4c", 0, 0.5, 0], ["In", "8j", 0.3448, 0.3448, 0.2636]], "relaxed_in": "r²SCAN", "starting_structure": "a calculated one from the Materials Project", "slab": {"atoms": 96, "thickness_A": 21.1, "surface_cell": {"a": 7.02, "b": 14.59, "gamma": 90.0}}}, "values": {"surface_energy_J_per_m2": 1.25, "ionisation_energy_eV": 4.17, "electron_affinity_eV": 3.78, "ionisation_energy_hse06_eV": 4.14, "electron_affinity_hse06_eV": 3.58, "work_function_eV": 4.1, "gap_at_face_eV": 0.0, "tensile_surface_stress_averaged_over_directions_N_per_m": 0.9, "outer_atoms_move_out_from_slab_middle_A": {"In": {"least": 0.07, "greatest": 0.83}}}, "ground_state": {"method": "r²SCAN", "program": "dft", "energy_above_hull_meV_per_atom": 0, "magnetic_order": "none"}, "notes_on_the_results": {"notes": ["Relaxing moves In atoms by up to 2.1 Å, so the values are of a face that has rearranged, and may no longer end as it was cut.", "The face has states of its own at the Fermi level. Moments or a larger reconstruction could open a gap and lower the energy.", "The band edges in HSE06 rest on its gap for the crystal, of 0.56 eV. In our tests on eight semiconductors of Ru or Ir, HSE06's gaps were 0.3 eV wider than measured on average, and r²SCAN's were the nearer in six.", "HSE06 was run on a mesh that is coarse for a slab with no gap, so its band edges are less sure.", "Another cut of this face gives 1.31 J/m², as the mean of its two sides."]}, "run_times": {"this_property": ["The learned potential PET-OMat, first guess at the structure, which DFT may not use (16 atoms): 7 s on 4 vCPUs (AMD EPYC).", "The learned potential PET-OMat, screening and relaxations of candidate slabs, 3 runs (at most 128 atoms): from 51 s (1 face) to 8.0 min (13 faces) on 16 vCPUs, summing to 10 min.", "r²SCAN single point, 25 runs: from 11 s (16 atoms, 576 k-points) to 27 min (80 atoms, 36 k-points, cell with vacuum) on 16 vCPUs, summing to 2.1 h.", "r²SCAN single point, 7 runs: from 10 s (16 atoms, 80 k-points) to 2.1 min (32 atoms, 9 k-points, cell with vacuum) on 4 vCPUs (AMD EPYC), summing to 6.1 min.", "r²SCAN single point, 4 runs (cell with vacuum): from 10 min (96 atoms, 36 k-points) to 40 min (160 atoms, 24 k-points) on 32 vCPUs, summing to 79 min.", "r²SCAN relaxation in a fixed cell, 16 runs (cell with vacuum): from 2.9 min (32 atoms, 30 k-points, 4 steps) to 2.2 h (96 atoms, 16 k-points, 3 steps) on 16 vCPUs, summing to 6.6 h.", "r²SCAN relaxation in a fixed cell, 2 runs (160 atoms, cell with vacuum): 58 min (12 k-points, 4 steps) and 62 min (6 k-points, 6 steps) on 32 vCPUs (AMD EPYC).", "HSE06 single point with band energies (16 atoms, 54 k-points, bands at 7 k-points): 5.6 min on 16 vCPUs (AMD EPYC).", "r²SCAN single point with band energies (16 atoms, 54 k-points, bands at 1 k-point): 29 s on 4 vCPUs (AMD EPYC).", "r²SCAN single point with band energies (160 atoms, 24 k-points, bands at 12 k-points, cell with vacuum): 64 min on 32 vCPUs (Intel Xeon).", "HSE06 single point, 3 runs (9 k-points, cell with vacuum): from 6.2 min (32 atoms) to 1.8 h (48 atoms) on 16 vCPUs, summing to 2.1 h.", "HSE06 single point, 2 runs (64 atoms, cell with vacuum): 1.9 h (9 k-points) and 1.9 h (6 k-points) on 32 vCPUs (AMD EPYC).", "Together these used 440 vCPU-hours.", "These runs were for 6 cuts of its faces together."]}}